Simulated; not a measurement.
{"material": "P6₃/mmc Zr(0001) on P6/mmm LaCu₂(0001)", "family": "joints between two conductors", "design": {"substrate": "LaCu2", "film": "Zr", "fit": 1}, "method": "One abrupt interface between two stoichiometric slabs in vacuum, at 0 K, with the film strained to the substrate. Indices are on the axes of each space group's standard setting. Each crystal was relaxed beforehand in r²SCAN+rVV10 in VASP. The learned potential PET-MAD ranked its faces and endings, and with D3 chose the arrangement, and but for magnetic metals and some other magnets set the film's thinning and inner displacements and each slab's far face, which DFT holds as they are. r²SCAN+rVV10 in our DFT code (PAW, 480 eV, dipole correction) relaxed up to 6 Å on each side of the interface, and the same atoms of each slab alone, for up to three pairs of endings. The values are those of the pair with the highest work of separation less the cost of its two cuts, which is the potential's less what the bare slabs gain in DFT.", "check_against_measurements": {"summary": "The works were compared with published values for 30 pairs. The 6 pairs of solid elements, whose values rest on estimated surface energies, were 0.27 J/m² off (root mean square), but the 24 of a metal on a carbide, nitride or boride, mostly measured as liquid drops and then raised by 28% (the median by which the solid metals' calculated surface energies exceed their liquids' measured surface tensions), were 1.3 J/m² too high on average, and their differences hardly beat predicting none (1.15 against 1.26 J/m²). The work functions of 41 faces, nearly all of elements, were 0.31 eV off, and 0.11 eV too low on average. Works between other compounds, and the distance, are unchecked. About a fifth of the library was added after this comparison: most of its magnets, ordered alloys and semimetals, every crystal of over 24 atoms, and those with Pr, Nd or a noble gas.", "properties": {"work of separation": {"bar": "missed, with an error in a change of 1.18 J/m², against a bar of 0.45 and 1.44 for predicting no change", "least_change_taken_as_resolved": "1.45 J/m²"}, "contact potential": {"bar": "missed, with an error in a change of 0.41 eV, against a bar of 0.30 and 0.82 for predicting no change", "least_change_taken_as_resolved": "0.45 eV"}}}, "warnings": ["Nothing tests how far the two crystals would react in time, or whether this interface could be grown. Other faces, endings or oxygen contents can give very different values."], "substrate": {"formula": "LaCu2", "space_group": "P6/mmm", "lattice_lengths_A": [4.283, 4.283, 3.848], "face": "(0001)", "cells_in_the_ending": 1, "outer_planes_before_relaxing": "Cu₂, La at 1.9 Å", "on_the_relaxed_bare_face": "each element's outermost atom lies at a depth of 0.0 Å for Cu and 1.8 Å for La", "bare_work_function_eV": 4.33}, "film": {"formula": "Zr", "space_group": "P6_3/mmc", "lattice_lengths_A": [3.236, 3.236, 5.14], "face": "(0001)", "cells_in_the_ending": 1, "outer_planes_before_relaxing": "Zr, Zr at 2.6 Å", "note": "The lattice lengths are the unstrained crystal's, and the bare levels the strained film's.", "bare_work_function_eV": 4.39}, "fit": "7 cells of Zr(0001) on 4 of LaCu₂(0001), with [1-540] along [11-20], in 63.6 Å² and 71 atoms; the film is strained by +0.1% and +0.1% in the plane and +0.0% along its normal", "values": {"work_of_separation_J_per_m2": 3.46, "shortest_distance_across_A": 2.56, "contact_potential_eV": 0.05}, "standard_errors": {}, "definitions": {"work_of_separation_J_per_m2": "The energy to part the interface into two relaxed slabs, with the film still strained.", "shortest_distance_across_A": "The shortest distance between an atom of the substrate and one of the film.", "contact_potential_eV": "The film's work function less the substrate's, on the bare faces that join."}, "search": ["the learned potential PET-MAD, with D3's dispersion, relaxed 32 placings of 2 pairs of endings, and has a work of separation of 3.60 J/m² for this one", "LaCu₂ ends, before relaxing and in one cell of its face, in Cu₂, La at 1.9 Å", "Zr ends, before relaxing and in one cell of its face, in Zr, Zr at 2.6 Å"], "other_endings": ["in the same DFT with LaCu₂ ending in La, Cu₂ at 1.9 Å, which ranks 1.45 J/m² behind: contact potential +1.63 eV and work of separation 2.01 J/m², with a bare work function of 2.76 eV for LaCu₂ and Zr–La nearest across (its joined cell's furthest atom, of Zr, moved 0.18 Å)"], "bonding": "shortest distance across 2.56 Å (Zr–Cu, the film's atom first); contacts within 1.17 times their covalent radii and 0.7 Å of both atoms' shortest: Zr–Cu 37.8 per nm² at 2.56–3.06 Å, Zr–La 1.6 per nm² at 3.64 Å", "structure": {"cell_A": [[8.567, 0.0, 0.0], [-4.283, 7.419, 0.0], [0.0, 0.0, 34.56]], "symbols": "La Cu Cu La Cu Cu La Cu Cu La Cu Cu La Cu Cu La Cu Cu La Cu Cu La Cu Cu La Cu Cu La Cu Cu La Cu Cu La Cu Cu Zr Zr Zr Zr Zr Zr Zr Zr Zr Zr Zr Zr Zr Zr Zr Zr Zr Zr Zr Zr Zr Zr Zr Zr Zr Zr Zr Zr Zr Zr Zr Zr Zr Zr Zr", "substrate_atoms": 36, "positions_from_the_learned_potential_A": [[4.29, 7.41, 6.57], [0.0, 2.47, 8.21], [2.15, 1.23, 8.21], [4.28, 7.41, 10.17], [0.0, 2.48, 12.05], [2.14, 1.23, 12.05], [8.56, 0.0, 13.93], [0.15, 2.88, 15.74], [2.14, 1.23, 15.83], [6.43, 3.7, 6.57], [-2.14, 6.18, 8.21], [0.0, 4.94, 8.21], [6.42, 3.7, 10.17], [-2.16, 6.18, 12.05], [-0.0, 4.96, 12.05], [6.42, 3.7, 13.91], [-2.58, 6.11, 15.74], [-0.27, 5.29, 15.75], [0.0, 7.41, 6.57], [4.29, 2.47, 8.21], [6.43, 1.23, 8.21], [-0.01, 7.41, 10.17], [4.28, 2.46, 12.05], [6.43, 1.23, 12.04], [-0.01, 7.42, 13.93], [4.56, 2.14, 15.74], [6.86, 1.28, 15.77], [2.14, 3.7, 6.57], [2.14, 6.18, 8.21], [4.29, 4.94, 8.21], [2.13, 3.7, 10.17], [2.14, 6.18, 12.07], [4.27, 4.94, 12.05], [2.14, 3.69, 13.93], [2.13, 6.17, 15.76], [4.11, 4.54, 15.75], [5.81, 0.52, 27.99], [2.14, 6.18, 25.56], [5.81, 0.52, 22.95], [2.14, 6.18, 20.38], [5.67, 0.48, 17.87], [3.36, 2.64, 27.99], [3.97, 0.88, 25.56], [3.36, 2.64, 22.95], [3.96, 0.89, 20.43], [3.32, 2.7, 17.9], [-1.54, 6.88, 27.99], [-0.92, 5.12, 25.56], [-1.53, 6.88, 22.95], [-0.92, 5.06, 20.33], [-1.47, 6.88, 17.9], [0.91, 4.76, 27.99], [1.53, 3.0, 25.56], [0.92, 4.76, 22.95], [1.52, 2.99, 20.43], [1.01, 4.67, 17.87], [0.3, 1.58, 27.99], [-3.37, 7.24, 25.56], [0.3, 1.58, 22.95], [-3.36, 7.24, 20.43], [0.27, 1.52, 17.91], [3.97, 5.82, 27.99], [4.59, 4.06, 25.56], [3.98, 5.82, 22.95], [4.63, 4.08, 20.32], [4.0, 5.96, 17.87], [6.42, 3.7, 27.99], [7.03, 1.94, 25.56], [6.42, 3.7, 22.95], [6.99, 1.96, 20.33], [6.41, 3.7, 17.56]], "relaxed_positions_A": [[4.29, 7.41, 6.57], [0.0, 2.47, 8.21], [2.15, 1.23, 8.21], [4.28, 7.41, 10.17], [-0.02, 2.47, 12.06], [2.14, 1.22, 12.05], [8.56, 0.01, 13.95], [0.15, 2.9, 15.83], [2.14, 1.25, 15.92], [6.43, 3.7, 6.57], [-2.14, 6.18, 8.21], [0.0, 4.94, 8.21], [6.42, 3.7, 10.17], [-2.16, 6.18, 12.08], [-0.01, 4.94, 12.06], [6.42, 3.7, 13.98], [-2.61, 6.1, 15.83], [-0.29, 5.32, 15.83], [0.0, 7.41, 6.57], [4.29, 2.47, 8.21], [6.43, 1.23, 8.21], [-0.01, 7.41, 10.17], [4.28, 2.47, 12.06], [6.43, 1.22, 12.08], [-0.02, 7.41, 13.93], [4.58, 2.11, 15.82], [6.89, 1.28, 15.85], [2.14, 3.7, 6.57], [2.14, 6.18, 8.21], [4.29, 4.94, 8.21], [2.13, 3.7, 10.17], [2.12, 6.18, 12.06], [4.28, 4.93, 12.08], [2.13, 3.69, 13.91], [2.13, 6.16, 15.88], [4.08, 4.51, 15.81], [5.81, 0.52, 28.06], [2.14, 6.18, 25.64], [5.81, 0.53, 23.03], [2.15, 6.18, 20.46], [5.68, 0.48, 17.96], [3.36, 2.64, 28.06], [3.98, 0.88, 25.64], [3.36, 2.65, 23.03], [3.97, 0.9, 20.49], [3.3, 2.7, 17.96], [-1.54, 6.88, 28.06], [-0.92, 5.12, 25.64], [-1.53, 6.89, 23.03], [-0.91, 5.05, 20.36], [-1.47, 6.92, 17.98], [0.91, 4.76, 28.06], [1.53, 3.0, 25.64], [0.92, 4.77, 23.03], [1.56, 3.01, 20.49], [1.01, 4.67, 17.94], [0.3, 1.58, 28.06], [-3.37, 7.24, 25.64], [0.3, 1.59, 23.03], [-3.35, 7.24, 20.5], [0.29, 1.51, 17.99], [3.97, 5.82, 28.06], [4.59, 4.06, 25.64], [3.98, 5.83, 23.03], [4.68, 4.08, 20.37], [4.0, 5.93, 17.95], [6.42, 3.7, 28.06], [7.03, 1.94, 25.64], [6.42, 3.71, 23.03], [7.0, 1.99, 20.38], [6.42, 3.7, 17.61]], "largest_force_eV_per_A": 0.025}, "run_times": ["structure search with the learned potential PET-MAD and D3 (71 atoms): 96 s on 16 vCPUs (AMD EPYC).", "r²SCAN+rVV10 relaxation of a slab in our DFT code, 3 runs (36 to 71 atoms): 30 to 367 s each on 16 vCPUs (AMD EPYC).", "r²SCAN+rVV10 single point of a slab in our DFT code, 3 runs (36 to 71 atoms): 101 to 625 s each on 16 vCPUs (AMD EPYC, Intel Xeon).", "r²SCAN+rVV10 relaxation of a slab in our DFT code, 2 runs (35 to 71 atoms): 27 to 112 s each on 16 vCPUs (AMD EPYC).", "r²SCAN+rVV10 single point of a slab in our DFT code, 2 runs (35 to 71 atoms): 25 to 144 s each on 16 vCPUs (AMD EPYC, Intel Xeon)."]}